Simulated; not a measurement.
{"formula": "TiNiSn", "space_group": "F-43m", "property": "relaxed structure and formation energy", "method": {"name": "r²SCAN", "program": "dft", "known_error": "On alloys and other crystals with few anions or none in our tests, it missed measured formation enthalpies by 0.05 eV per atom and volumes by 1.5% on average."}, "notes": ["A learned potential took the relaxation's first steps, and DFT finished it. No distortion of lower symmetry was looked for, except any that an order of spins or orbitals brings, so the crystal may be unstable against one.", "The values with spin–orbit coupling rest on a further run, with no atom moved. All the others leave it out.", "The hull is built from a list of measured and predicted phases of these elements, in the same method. Most of those were relaxed by a learned potential and then loosely by DFT, which in a few left the potential's cell as it was.", "In our tests the cohesive energies of 22 transition metals missed by 0.4 eV per atom on average, and a compound carries its elements' errors in proportion.", "The formation energy is relative to ω-Ti (lower in r²SCAN than its usual form), ferromagnetic fcc Ni and grey Sn.", "The relaxed crystal is itself among the listed phases, one from the Materials Project.", "In an intermetallic compound, boride, carbide or silicide of a transition metal, the gap in r²SCAN can be too wide as well as too narrow."], "caution": "Some of these results are doubtful; see the notes after them.", "values": {"formation_energy_eV_per_atom": -0.581, "energy_above_hull_meV_per_atom": 0, "cohesive_energy_eV_per_atom": 4.78, "band_gap_eV": 0.54, "gap_is_direct": false, "least_direct_gap_eV": 1.37, "density_g_per_cm3": 7.27, "volume_Å3_per_atom": 17.16, "magnetic_order": "none", "formation_energy_with_spin_orbit_eV_per_atom": -0.581, "band_gap_with_spin_orbit_eV": 0.54, "least_direct_gap_with_spin_orbit_eV": 1.35, "dimensions_of_bonding": 3, "is_polar": false, "nearest_neighbours_Å": {"Ni–Sn": 2.56, "Ti–Ni": 2.56}, "neighbours": {"Ti": "4 Ni at 2.56 Å and 6 Sn at 2.95 Å", "Ni": "4 Ti at 2.56 Å and 4 Sn at 2.56 Å", "Sn": "4 Ni at 2.56 Å and 6 Ti at 2.95 Å"}, "lowest_mixture_of_other_formulas": [{"formula": "Ti2Ni3Sn2", "space_group": "R3m", "share_of_atoms": 0.778, "formation_energy_eV_per_atom": -0.457, "structure_is_by_analogy": true}, {"formula": "Ti6Sn5", "space_group": "P6_3/mmc", "share_of_atoms": 0.153, "formation_energy_eV_per_atom": -0.397, "structure_is_from": "the Materials Project"}, {"formula": "Ti2Sn3", "space_group": "Cmce", "share_of_atoms": 0.069, "formation_energy_eV_per_atom": -0.303, "structure_is_from": "the Materials Project"}], "energy_above_that_mixture_meV_per_atom": -144}, "measured": ["The measured bulk modulus is 124.9 GPa (quoted by Dasmahapatra et al., The Journal of Physical Chemistry C, 2020).", "The measured isotropic Young's modulus is 171.6 GPa (quoted by Dasmahapatra et al., The Journal of Physical Chemistry C, 2020).", "The measured Debye temperature is 417 K (quoted by Hermet et al., arXiv:1309.7195, 2013).", "The measured linear thermal expansion is about 10.3 × 10⁻⁶/K, at room temperature, by x-ray diffraction, on an arc-melted sample, with other phases probably present (Hermet et al., arXiv:1504.01606, 2015).", "The measured highest Raman-active phonon that isn't an LO mode is 255 cm⁻¹, at 80 K, by Raman spectroscopy (quoted by Hermet et al., arXiv:1309.7195, 2013).", "Measured: density 7.14 g/cm³ (AgAsMg type, powder, X-ray density).", "Measured: volume 17.44 Å³/atom (diffraction).", "Measured: volume 17.47 Å³/atom (diffraction)."], "structure": {"cell": {"a": 5.905}, "sites": [["Ti", "4a", 0, 0, 0], ["Ni", "4c", 0.25, 0.25, 0.25], ["Sn", "4b", 0.5, 0.5, 0.5]], "relaxed_in": "r²SCAN", "before_relaxation": {"source": "a calculated one from the Materials Project", "space_group": "F-43m", "cell": {"a": 5.907}, "sites": [["Ti", "4a", 0, 0, 0], ["Ni", "4c", 0.25, 0.25, 0.25], ["Sn", "4b", 0.5, 0.5, 0.5]]}}, "notes_on_the_results": {"notes": ["With a gap as narrow as this crystal's, r²SCAN can put the wrong valley lowest, as it does in Ge.", "Learned potentials relaxed some other structures of this formula and put them higher, and DFT didn't calculate them, so one may still be lower. Of those with another symmetry than this one, the nearest is in space group Pnma, and is estimated to lie about 180 meV per atom higher.", "No moments survive from a start with parallel spins.", "The band gap is indirect, from Γ to X. The least direct gap lies at a point near k = (0.26, 0.17, 0). Here k is in the reciprocal axes of the conventional cell."]}, "run_times": {"relaxation_and_ground_state": ["r²SCAN single point, 4 runs (3 atoms): from 2 s (6×6×6 k-mesh) to 13 s (6×6×6 k-mesh, spin-polarised) on 4 vCPUs (Intel Xeon), summing to 23 s.", "r²SCAN relaxation (3 atoms, 7×7×7 k-mesh, 4 steps): 12 s on 4 vCPUs (Intel Xeon).", "r²SCAN single point with band energies, 3 runs (3 atoms, 432 k-points): from 3 s (bands at 28 k-points) to 6 s (bands at 97 k-points) on 4 vCPUs (Intel Xeon), summing to 13 s.", "r²SCAN+SOC single point with band energies (3 atoms, 6×6×6 k-mesh, bands at 10 k-points): 8 s on 4 vCPUs (Intel Xeon).", "Together these used 3.7 vCPU-minutes."]}}